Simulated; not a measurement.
{"formula": "BaCaAg2Sb2", "space_group": "P-3m1", "property": "surface energy and work function", "of": {"face": "(0 0 0 1)", "termination": "half a plane of Ba, with Sb at 2.28 Å beneath it as cut"}, "method": {"name": "r²SCAN+rVV10 on a slab", "program": "dft", "known_error": "In our r²SCAN tests, work functions were 0.2 eV too low on average and up to 0.7 (37 faces of 16 crystals), and five elements' mean surface energies within 21% of measurement; compounds' are untested."}, "notes": ["The surface stress is rough: in our test on one face of a metal, it went from 0.8 to 1.9 N/m with the mesh and the thickness.", "The cut leaves half of one plane on each side, and a face that ends in a whole plane can have very different values.", "The cut breaks 15.2 Ba–Ag (3.75 Å) and 15.2 Ba–Sb (3.57 Å) bonds per nm², for the two new faces together.", "The slab is bare and stoichiometric. A learned potential (PET-OMat) chose its cut and starting positions, from which r²SCAN+rVV10 relaxed it. A reconstruction may have been missed, and no other thickness was tried.", "The values leave out spin–orbit coupling."], "caution": "Some of these results are doubtful; see the notes after them.", "values": {"surface_energy_J_per_m2": 0.89, "work_function_eV": 1.47, "tensile_surface_stress_averaged_over_directions_N_per_m": 0.2, "outer_atoms_move_out_from_slab_middle_A": {"Ba": -0.38}}, "structure": {"cell": {"a": 4.774, "c": 8.475}, "sites": [["Ba", "1a", 0, 0, 0], ["Ca", "1b", 0, 0, 0.5], ["Ag", "2d", "1/3", "2/3", 0.3], ["Sb", "2d", "1/3", "2/3", 0.7315]], "relaxed_in": "r²SCAN+rVV10", "starting_structure": "a calculated one from the Alexandria database", "slab": {"atoms": 24, "thickness_A": 17.0, "surface_cell": {"a": 4.77, "b": 8.27, "gamma": 90.0}}}, "ground_state": {"method": "r²SCAN+rVV10", "program": "dft", "energy_above_hull_meV_per_atom": 1, "magnetic_order": "none"}, "notes_on_the_results": {"notes": ["Those differ slightly, which adds to the error of any difference between the runs, and can by itself fail a check.", "Another cut of this face gives 0.9 J/m².", "The remaining notes are on the crystal's structure and ground state.", "In r²SCAN+rVV10, a gap as narrow as this crystal's is often half the real one, or less."]}, "run_times": {"this_property": ["The learned potential PET-OMat, first guess at the structure, which DFT may not use (6 atoms): 7 s on 4 vCPUs (Intel Xeon).", "The learned potential PET-OMat, screening and relaxations of candidate slabs, 3 runs (at most 112 atoms): from 24 s (1 face) to 3.8 min (12 faces) on 16 vCPUs, summing to 5.0 min.", "r²SCAN+rVV10 relaxation in a fixed cell, 5 runs (cell with vacuum): from 55 s (24 atoms, 40 k-points, 4 steps) to 89 s (48 atoms, 20 k-points, 7 steps) on 16 vCPUs, summing to 5.7 min.", "r²SCAN+rVV10 single point, 8 runs: from 32 s (6 atoms, 1,344 k-points) to 81 s (12 atoms, 672 k-points) on 16 vCPUs, summing to 7.6 min.", "r²SCAN+rVV10 single point (24 atoms, 84 k-points, cell with vacuum): 2.4 min on 16 vCPUs (AMD EPYC).", "r²SCAN+rVV10 single point with band energies, 3 runs (cell with vacuum): from 40 s to 2.3 min (both of those: 24 atoms, 84 k-points, bands at 22 k-points) on 16 vCPUs, summing to 4.6 min.", "Together these used 6.7 vCPU-hours.", "These runs were for 5 cuts of its faces together."]}}